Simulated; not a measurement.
{"series": "Loss of OiPr from Ti(OiPr)ₙCp₄₋ₙ as a radical, in the gas", "what_changes": "the number of OiPr ligands, n", "about": "These values are gathered from the members' own records, and the series may have further members that aren't given here. A pair of members is compared in the methods that have both. The methods disagree on it if two put it in opposite orders, each by more than any stated margin, and it's otherwise too close to tell if one is within that margin. Signs are counted likewise. A percentage is null where the mean size is within the margin. Agreement between methods doesn't show that they're right.", "quantities": [{"quantity": "the reaction's enthalpy at 298 K, in kJ/mol", "methods_and_checks": ["Single points, in Gaussian bases, on PBE0-D3(BJ) structures, with shared vibrational and spin–orbit terms. CCSD(T) is in a triple-zeta basis, with MP2's correction to quadruple zeta. A member may never have been made. The check that follows covers only the members that are marked as within it. On 30 measured transition metals' bond enthalpies (nearly all to F, Cl or methyl, and none of them to Zr or Hf), ωB97M-V is off by a mean of 18 kJ/mol (4.8%), and passes the marks that were set beforehand."], "members": [{"member": "TiCp2(OiPr)2", "ωB97M-V": 263.4, "PBE0-D3(BJ)": 262.3, "r²SCAN-D4": 287.5, "ωB97M(2)": 298.7}, {"member": "TiCp(OiPr)3", "ωB97M-V": 342.9, "PBE0-D3(BJ)": 341.3, "r²SCAN-D4": 365.7, "ωB97M(2)": 371.6}, {"member": "Ti(OiPr)4", "ωB97M-V": 392.1, "PBE0-D3(BJ)": 390.6, "r²SCAN-D4": 409.2, "ωB97M(2)": 410.6}], "agreement": {"margin": 4.0, "all methods": {"on_each_member's_sign": {"agree": 3, "disagree": 0}, "on_each_pair's_order": {"agree": 3, "disagree": 0}}, "PBE0-D3(BJ) against ωB97M-V": {"on_each_member's_sign": {"agree": 3, "disagree": 0}, "on_each_pair's_order": {"agree": 3, "disagree": 0}, "mean_difference": -1.4, "mean_absolute_difference_as_percent_of_the_mean_size": 0.4, "mean_absolute_difference_in_changes_between_members_as_percent_of_their_mean_size": 0.4}, "r²SCAN-D4 against ωB97M-V": {"on_each_member's_sign": {"agree": 3, "disagree": 0}, "on_each_pair's_order": {"agree": 3, "disagree": 0}, "mean_difference": 21.3, "mean_absolute_difference_as_percent_of_the_mean_size": 6.4, "mean_absolute_difference_in_changes_between_members_as_percent_of_their_mean_size": 5.4}, "ωB97M(2) against ωB97M-V": {"on_each_member's_sign": {"agree": 3, "disagree": 0}, "on_each_pair's_order": {"agree": 3, "disagree": 0}, "mean_difference": 27.5, "mean_absolute_difference_as_percent_of_the_mean_size": 8.3, "mean_absolute_difference_in_changes_between_members_as_percent_of_their_mean_size": 13.1}}}, {"quantity": "the length of the bond that breaks, in Å", "methods_and_checks": ["Relaxed in PBE0-D3(BJ), in the DFT code. On 33 measured gas-phase bond lengths, PBE0-D3(BJ) is off by a mean of 0.009 Å (0.5%), and passes the marks that were set beforehand."], "members": [{"member": "TiCp2(OiPr)2", "PBE0-D3(BJ)": 1.844}, {"member": "TiCp(OiPr)3", "PBE0-D3(BJ)": 1.829}, {"member": "Ti(OiPr)4", "PBE0-D3(BJ)": 1.8}]}]}